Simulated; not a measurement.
{"material": "amorphous SiO₂/largely crystalline HfO₂ with an oxide layer of 50% Rb and 50% Ta", "family": "dipole layers between amorphous silica and largely crystalline hafnia", "design": {"dopant": "Rb", "codopant": "Ta", "share": 50}, "added_cations_1e14_per_cm2": {"Rb": 3.63, "Ta": 3.63}, "method": "Learned potentials made this structure. NEP89 quenched the two films, and PET-MAD relaxed them, and then, with every mass set to 25 u, melted the middle of the stack at 5000 K, held it at 3200 K for 4.5 ps, cooled it to 1400 K in 9 ps and then to 100 K, and relaxed it. r²SCAN at 500 eV (PAW, Γ point, dipole correction) then relaxed it for up to 12 steps, towards 0.12 eV/Å. Atoms tagged 0 stayed where the potentials put them, and those tagged 2 moved as one body. The undoped stacks' and crystalline oxides' values were calculated beforehand in the DFT code, with the same PAW files. A threshold shift is the vacuum step of a blank, which is the same stack with a layer of HfO₂, less this stack's.", "check_against_measurements": "This method missed its check: for six elements, differences between mean shifts were 0.32 V off, where 0.25 was allowed and predicting no change gives 0.44. That supports a large change's direction, and not its size. The other quantities are unchecked. No measured shift was compared for Rb.", "limits": "There is no silicon channel, gate metal or fixed charge, and the layer was put at the interface by hand. The potentials have no explicit long-range electrostatics. PET-MAD's energies favour large dipoles more than r²SCAN's do, so it probably exaggerates differences between layers. The slab's free faces can set its gap. The melt's height is fixed by an assumed volume for each oxide, which the added thickness mostly repeats.", "note": "This is one small glass. Its step scatters from glass to glass by 0.6 to 1.2 V, depending on the layer, so only the mean of many is a prediction. A state's shares are as the DFT code divides it among the atoms, and another division would give other shares.", "zero_of_the_shifts": "The blank only adds HfO₂ to HfO₂, which should shift nothing, yet its vacuum step lies 0.26 ± 0.05 V from that of the stack with no layer, for an unknown cause. So the zero of these shifts is unsure by about that much, and those from the blank were mostly more negative than the measured ones.", "threshold_shift_of_all_cells_V": {"mean": -1.18, "standard_error": 0.084, "cells": 128, "mean_from_the_stack_with_no_layer": -0.916}, "r2SCAN": {"vacuum_step_hafnia_less_silica_eV": -0.411, "slab_gap_eV": 3.66, "highest_filled_state_shares": {"O": 0.94, "Si": 0.0, "Hf": 0.06, "Ta": 0.0, "Rb": 0.0}, "lowest_empty_state_shares": {"O": 0.39, "Si": 0.01, "Hf": 0.07, "Ta": 0.52, "Rb": 0.01}, "threshold_shift_V": -0.337, "largest_force_left_eV_per_angstrom": 0.253, "dopants": {"Rb": {"effective_coordination_number": 5.43, "oxygen_bond_angstrom": 2.903, "share_of_its_oxygens_on_Si": 0.45, "share_of_its_oxygens_on_Hf": 0.45}, "Ta": {"effective_coordination_number": 4.93, "oxygen_bond_angstrom": 1.927, "share_of_its_oxygens_on_Si": 0.28, "share_of_its_oxygens_on_Hf": 0.61}}, "Si_O_Si_bridges": 46, "oxygens_on_one_Si": 5, "O_O_bonds": 0}, "structure_from_the_learned_potentials": {"cell_angstrom": [10.5, 10.5, 29.0], "elements": "O Si Si O Si Si O O O O O O O O Si Si O Si O O Si O Si O O O O O O O O O Si Si Si Si O Si O O O O O O O O O Si Si Si O O Si O Si Si Si O O Si O Si O O O O O O O O Si O O O O Hf O Hf Hf O O Hf O O Hf O O O O O O O O O Hf O O O O Hf Hf O Hf Hf Hf O O Hf O Hf O O Hf Hf Hf O Hf O Hf Hf O Hf O O O O O O O O O O O O Hf O O Hf O O Hf Hf O O O O Ta O Rb Ta Rb O O Rb O O O O Rb O O O Ta Ta", "tags": "00111101010010011110101010000111100000111001111110000100010111100000100121211221211121122222111212121221122221222221121211111112212111122221121211111111111111111111", "positions_angstrom": [[3.792, 8.636, 7.416], [7.759, 6.128, 5.683], [9.298, 1.135, 9.133], [5.135, 9.298, 12.096], [10.492, 8.725, 8.659], [1.935, 9.408, 10.805], [2.529, 9.743, 5.487], [4.037, 5.217, 9.621], [0.84, 8.974, 7.29], [9.618, 7.352, 8.725], [9.82, 1.981, 7.819], [0.315, 0.647, 5.799], [0.966, 8.482, 9.913], [5.934, 2.507, 5.393], [5.158, 8.145, 8.157], [5.382, 0.396, 11.851], [7.817, 1.152, 9.717], [3.23, 1.078, 8.881], [4.093, 1.306, 12.316], [5.305, 6.587, 7.775], [1.073, 3.127, 13.486], [7.894, 6.068, 7.294], [4.987, 5.232, 10.958], [7.062, 10.428, 5.347], [6.414, 3.163, 9.352], [6.581, 5.103, 5.235], [7.075, 1.338, 7.545], [5.059, 8.904, 5.11], [7.426, 7.683, 5.274], [5.021, 8.23, 9.755], [2.868, 8.258, 11.48], [5.552, 0.746, 10.3], [7.455, 4.08, 10.162], [0.003, 4.905, 5.822], [1.467, 10.311, 6.572], [2.9, 5.617, 5.616], [6.392, 8.9, 7.415], [5.436, 4.038, 5.7], [4.65, 3.837, 11.688], [4.719, 6.58, 11.839], [8.051, 3.312, 11.445], [0.161, 3.307, 5.669], [8.515, 2.015, 5.496], [6.564, 5.344, 10.658], [10.355, 3.464, 12.458], [10.11, 1.894, 10.367], [3.035, 2.321, 10.048], [9.339, 2.38, 11.744], [6.277, 1.525, 8.987], [7.073, 1.446, 5.926], [10.377, 5.223, 7.421], [4.625, 1.343, 8.124], [3.629, 8.592, 5.78], [8.751, 4.807, 9.426], [6.535, 8.962, 5.776], [9.963, 1.967, 6.198], [4.356, 5.309, 8.04], [2.372, 3.328, 12.517], [9.2, 5.596, 5.101], [3.532, 2.637, 11.599], [2.894, 10.307, 9.866], [4.46, 8.1, 11.275], [9.669, 10.074, 8.915], [1.372, 5.433, 5.148], [4.016, 4.548, 5.029], [2.956, 5.472, 7.241], [5.168, 4.098, 7.315], [2.117, 0.875, 7.645], [9.139, 1.172, 12.762], [3.246, 7.139, 5.208], [9.157, 5.873, 8.274], [6.608, 0.71, 12.831], [4.391, 7.502, 23.971], [3.06, 9.662, 18.107], [0.894, 10.316, 23.926], [7.72, 8.224, 18.74], [4.426, 7.857, 16.412], [0.893, 3.696, 22.436], [4.394, 8.948, 22.449], [1.159, 1.143, 19.857], [6.146, 5.111, 21.954], [2.989, 0.098, 19.899], [10.198, 4.513, 17.893], [4.466, 1.275, 19.673], [4.393, 3.695, 22.438], [1.69, 1.627, 17.036], [9.32, 0.357, 15.198], [6.145, 10.361, 21.965], [0.892, 5.061, 23.911], [7.891, 10.315, 23.926], [7.895, 5.062, 23.911], [2.644, 5.11, 21.955], [9.62, 1.88, 18.402], [6.2, 6.777, 18.339], [2.465, 5.387, 19.788], [7.891, 2.258, 23.967], [1.086, 10.176, 11.931], [7.891, 7.502, 23.97], [6.842, 0.611, 15.625], [6.142, 6.358, 23.541], [6.159, 5.477, 19.944], [4.391, 2.256, 23.969], [0.893, 8.949, 22.451], [0.976, 2.695, 18.621], [9.513, 5.352, 19.815], [2.644, 2.581, 22.154], [9.643, 7.835, 22.16], [7.893, 8.949, 22.45], [9.642, 10.361, 21.97], [6.254, 2.166, 19.822], [6.142, 7.834, 22.158], [2.642, 10.362, 21.967], [9.642, 6.356, 23.541], [9.641, 1.114, 23.55], [2.643, 6.357, 23.541], [8.752, 3.012, 15.856], [9.444, 0.322, 19.869], [0.893, 2.258, 23.966], [2.112, 10.328, 16.415], [6.142, 1.11, 23.548], [0.714, 6.421, 20.082], [8.299, 1.266, 16.97], [2.397, 7.015, 18.355], [8.119, 9.168, 20.369], [0.753, 9.142, 20.13], [4.97, 3.803, 20.171], [6.03, 9.276, 17.966], [9.642, 2.582, 22.156], [4.397, 10.314, 23.923], [7.914, 1.321, 20.459], [4.394, 5.061, 23.912], [7.726, 4.003, 20.144], [4.179, 8.977, 20.301], [2.518, 4.031, 18.4], [4.377, 7.91, 18.489], [9.644, 5.11, 21.954], [6.141, 2.582, 22.155], [7.892, 3.697, 22.437], [2.644, 7.836, 22.159], [0.733, 3.922, 20.323], [5.428, 9.503, 16.048], [2.643, 1.112, 23.549], [8.667, 10.02, 18.067], [0.893, 7.502, 23.97], [9.513, 7.18, 18.337], [9.074, 5.835, 15.404], [0.172, 10.444, 13.636], [0.685, 9.063, 17.196], [6.32, 6.13, 14.813], [7.762, 10.319, 14.068], [1.145, 4.219, 9.656], [4.274, 6.319, 19.909], [7.92, 6.548, 20.162], [0.38, 6.908, 13.421], [1.071, 1.635, 14.046], [1.335, 9.476, 14.668], [6.73, 8.824, 14.575], [9.205, 9.19, 13.311], [4.299, 2.744, 16.672], [3.916, 0.164, 15.643], [0.922, 4.178, 14.737], [6.758, 2.123, 17.925], [0.746, 7.961, 18.663], [9.917, 4.399, 16.01]]}, "structure_after_r2SCAN": {"cell_angstrom": [10.5, 10.5, 29.0], "elements": "O Si Si O Si Si O O O O O O O O Si Si O Si O O Si O Si O O O O O O O O O Si Si Si Si O Si O O O O O O O O O Si Si Si O O Si O Si Si Si O O Si O Si O O O O O O O O Si O O O O Hf O Hf Hf O O Hf O O Hf O O O O O O O O O Hf O O O O Hf Hf O Hf Hf Hf O O Hf O Hf O O Hf Hf Hf O Hf O Hf Hf O Hf O O O O O O O O O O O O Hf O O Hf O O Hf Hf O O O O Ta O Rb Ta Rb O O Rb O O O O Rb O O O Ta Ta", "tags": "00111101010010011110101010000111100000111001111110000100010111100000100121211221211121122222111212121221122221222221121211111112212111122221121211111111111111111111", "positions_angstrom": [[3.792, 8.636, 7.416], [7.759, 6.128, 5.683], [9.332, 1.134, 9.14], [5.165, 9.256, 12.101], [10.503, 8.715, 8.662], [2.04, 9.36, 10.7], [2.529, 9.743, 5.487], [4.068, 5.202, 9.623], [0.84, 8.974, 7.29], [9.602, 7.361, 8.711], [9.82, 1.981, 7.819], [0.315, 0.647, 5.799], [1.016, 8.444, 9.868], [5.934, 2.507, 5.393], [5.158, 8.145, 8.157], [5.499, 0.335, 11.854], [7.849, 1.149, 9.704], [3.249, 1.042, 8.863], [4.251, 1.305, 12.339], [5.305, 6.587, 7.775], [1.209, 3.138, 13.395], [7.894, 6.068, 7.294], [5.048, 5.206, 10.939], [7.062, 10.428, 5.347], [6.444, 3.149, 9.362], [6.581, 5.103, 5.235], [7.075, 1.338, 7.545], [5.059, 8.904, 5.11], [7.426, 7.683, 5.274], [5.095, 8.201, 9.756], [2.919, 8.2, 11.412], [5.605, 0.693, 10.29], [7.508, 4.045, 10.17], [0.003, 4.905, 5.822], [1.467, 10.311, 6.572], [2.9, 5.617, 5.616], [6.392, 8.9, 7.415], [5.436, 4.038, 5.7], [4.771, 3.787, 11.642], [4.776, 6.542, 11.829], [8.108, 3.286, 11.465], [0.161, 3.307, 5.669], [8.515, 2.015, 5.496], [6.629, 5.326, 10.656], [10.445, 3.467, 12.423], [10.15, 1.912, 10.347], [3.069, 2.246, 10.056], [9.424, 2.367, 11.75], [6.294, 1.512, 8.99], [7.073, 1.446, 5.926], [10.377, 5.223, 7.421], [4.625, 1.343, 8.124], [3.629, 8.592, 5.78], [8.784, 4.787, 9.418], [6.535, 8.962, 5.776], [9.963, 1.967, 6.198], [4.356, 5.309, 8.04], [2.483, 3.348, 12.415], [9.2, 5.596, 5.101], [3.644, 2.59, 11.567], [3.026, 10.192, 9.738], [4.512, 8.06, 11.267], [9.703, 10.072, 8.936], [1.372, 5.433, 5.148], [4.016, 4.548, 5.029], [2.956, 5.472, 7.241], [5.168, 4.098, 7.315], [2.117, 0.875, 7.645], [9.296, 1.152, 12.774], [3.246, 7.139, 5.208], [9.157, 5.873, 8.274], [6.788, 0.542, 12.782], [5.204, 6.906, 23.777], [3.5, 8.817, 17.994], [1.707, 9.72, 23.732], [8.551, 7.611, 18.537], [5.185, 7.195, 16.233], [1.706, 3.101, 22.242], [5.207, 8.352, 22.255], [1.863, 0.573, 19.698], [6.958, 4.516, 21.76], [3.634, -0.586, 19.711], [10.849, 3.938, 17.809], [5.119, 0.579, 19.399], [5.206, 3.1, 22.244], [2.363, 0.886, 16.911], [9.763, -0.015, 15.055], [6.958, 9.765, 21.77], [1.706, 4.466, 23.717], [8.704, 9.72, 23.731], [8.708, 4.467, 23.717], [3.456, 4.514, 21.761], [10.331, 1.302, 18.187], [7.013, 6.162, 18.171], [3.298, 4.693, 19.572], [8.704, 1.662, 23.773], [1.309, 10.331, 11.728], [8.704, 6.907, 23.775], [7.345, 0.138, 15.529], [6.955, 5.762, 23.347], [7.007, 4.816, 19.746], [5.204, 1.66, 23.775], [1.706, 8.354, 22.257], [1.687, 2.096, 18.433], [10.328, 4.848, 19.684], [3.457, 1.986, 21.96], [10.456, 7.239, 21.965], [8.706, 8.353, 22.256], [10.455, 9.766, 21.775], [6.887, 1.445, 19.728], [6.955, 7.239, 21.964], [3.455, 9.767, 21.772], [10.455, 5.761, 23.347], [10.454, 0.519, 23.356], [3.456, 5.762, 23.347], [9.208, 2.534, 15.804], [10.193, -0.263, 19.687], [1.706, 1.662, 23.772], [2.72, 9.629, 16.218], [6.955, 0.515, 23.354], [1.611, 5.843, 19.851], [8.903, 0.725, 16.885], [3.275, 6.247, 18.113], [8.934, 8.568, 20.162], [1.613, 8.55, 19.916], [5.727, 3.145, 20.034], [6.78, 8.655, 17.761], [10.455, 1.987, 21.961], [5.21, 9.718, 23.729], [8.668, 0.722, 20.241], [5.207, 4.466, 23.717], [8.582, 3.437, 20.003], [4.947, 8.355, 20.081], [3.272, 3.351, 18.156], [5.188, 7.224, 18.341], [10.457, 4.514, 21.759], [6.954, 1.987, 21.961], [8.705, 3.101, 22.242], [3.456, 7.24, 21.965], [1.568, 3.336, 20.131], [6.114, 8.87, 15.87], [3.456, 0.517, 23.355], [9.425, 9.432, 17.845], [1.706, 6.906, 23.776], [10.393, 6.646, 18.249], [9.128, 5.417, 15.73], [0.545, 10.401, 13.513], [1.449, 8.068, 16.701], [6.681, 5.625, 14.374], [8.129, 10.111, 13.835], [1.211, 4.312, 9.756], [5.107, 5.648, 19.728], [8.694, 5.986, 19.991], [0.435, 6.982, 14.26], [1.258, 1.646, 13.942], [1.831, 9.409, 14.357], [7.253, 8.467, 14.194], [9.626, 9.138, 12.998], [5.025, 2.085, 16.42], [4.532, -0.55, 15.541], [1.103, 4.155, 14.662], [7.39, 1.578, 17.848], [1.723, 7.352, 18.441], [10.199, 4.03, 16.033]]}, "run_times": ["melt and quench of 2 cells with the learned potential PET-MAD, 64 runs (164 atoms): 2,657 to 6,683 s each on 4 vCPUs (AMD EPYC, Intel Xeon).", "r²SCAN relaxation, 128 runs (164 atoms): 102 to 1,099 s each on 16 vCPUs (AMD EPYC, Intel Xeon).", "HSE06 single point, 4 runs (164 atoms): 450 to 1,037 s each on 16 vCPUs (AMD EPYC, Intel Xeon)."]}